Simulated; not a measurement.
{"property": "how strain changes a hop's barrier", "host": "monoclinic HfO2", "formula": "HfO2", "defect": "Ti on a site of Hf paired with a vacancy of Hf", "symbol": "Ti_Hf–v_Hf", "method": "Plane-wave PAW DFT, in a supercell of 144 sites with one k-point away from Γ, Gaussian smearing of 0.01 eV and no symmetry, at 0 K and without vibrations, dispersion or spin–orbit coupling. The starts are the lowest form and the highest saddle of the lowest path for long-range travel that a search with elastic bands had found in r²SCAN, without strain and with an older build. That path keeps the vacancy within 5.2 Å of the guest. r²SCAN relaxed the atoms to 0.005 eV/Å without strain, and to 0.01 at each strain of the series. The saddle, to twice those forces, came from a minimum-mode search that tested its curvature and order once but not its ends, and was mostly followed by relaxations across that mode and our own Newton steps along it. HSE06 and PBEsol each moved the atoms again, without strain. Each method has its own lattice and elastic constants, and its cutoff's middle is 570 eV in r²SCAN, 510 eV in HSE06 and 510 eV in PBEsol. Each relaxed cell was searched for lower electronic states. A strained one starts from the unstrained structure and magnetic order, so another form may come lower under strain. Dipoles come from the stress less the perfect supercell's, averaged over the defect's own symmetry. Charged formation energies have Kumagai and Oba's correction, with r²SCAN's static permittivity and its slope in the strain. Their dipoles take the band edge's own slope, in place of the program's estimated offset. A barrier is a plain difference of energies.", "known_error": "This kind missed its check against measurements. The main methods missed five measured migration volumes, all small, by 93% of their mean size on average. Only one was in a host with a gap, germanium, where r²SCAN has the right sign but over twice the size. No saddle's anisotropy was checked. A migration volume can depend on the supercell's size, mostly in oxides and Ge. In r²SCAN a larger supercell changed 13 of 77 migration volumes by over 10% and 0.5 Å³, with a median of 19% among those. Ten of them were among the 32 in oxides, and two among the five in Ge.", "definitions": "Strain and stress are positive in tension. The conventional cell's a lies along x and its b in the plane of x and y, and tensors are listed as xx, yy, zz, yz, xz and xy. The elastic dipole is minus the formation energy's slope in the strain, with the atoms' chemical potentials fixed. The relaxation volume is that energy's slope in the pressure, where 1 Å³ is 6.24 meV/GPa. It's the crystal's change of volume at a fixed number of sites. An atom's listed neighbours are only its nearest, and may leave out bonds that are over about a tenth longer. So these volumes and the series leave out the new site that a vacancy's atom may take elsewhere, which its formation volume and enthalpy would include. A charged defect's values depend on where its electrons go, and have the Fermi level tied to the valence band's top unless they name the conduction band. Where a strain splits either edge, dipoles and slopes take its mean. The barrier is the saddle's energy over the lowest form's, which needn't lie beside it, and leaves out the defect's formation. The migration dipole is the saddle's less the mean over the lowest form's orientations, and a positive migration volume means that pressure raises the barrier. Under biaxial strain the crystal is a film on the named plane with a free face, and under uniaxial stress a bar along the named direction with free sides, both by linear elasticity.", "notes": ["Another saddle on the path lay within 0.15 eV of this one, and could become the highest under strain.", "Another form lay within 0.15 eV of the lowest, and could fall below it under strain.", "This charge needn't be the stable one at a given Fermi level.", "Without strain, one such path runs only along one line, or any equivalent one, and the search found none as low that spreads further.", "In r²SCAN the correction for the charge's images gives +4 Å³ of the relaxation volume of the lowest form, which is less sure for that.", "In r²SCAN the correction for the charge's images gives +4 Å³ of the relaxation volume of the saddle, which is less sure for that."], "host_crystal": {"space_group": "P2_1/c", "a_b_c_Å": {"r²SCAN": [5.113, 5.182, 5.295], "HSE06": [5.127, 5.174, 5.302], "PBEsol": [5.096, 5.177, 5.271]}, "β_in_r²SCAN_degrees": 99.5, "volume_per_atom_Å3": {"r²SCAN": 11.53, "HSE06": 11.56, "PBEsol": 11.43}, "bulk_modulus_GPa": {"r²SCAN": 195, "HSE06": 209, "PBEsol": 185}, "elastic_constants_in_r²SCAN_GPa": {"C11": 346, "C12": 180, "C13": 97, "C15": 48, "C22": 431, "C23": 173, "C25": -9, "C33": 280, "C35": 8, "C44": 96, "C46": -11, "C55": 100, "C66": 142}, "band_gap_eV": {"r²SCAN": 4.59, "HSE06": 5.72, "PBEsol": 3.97}, "gap_under_pressure_meV_per_GPa": {"r²SCAN": 5.4, "HSE06": 0.4, "PBEsol": 9.3}}, "lowest_form": {"charge": -4, "net_spin_μB": 0, "structure_in_r²SCAN": {"point_group_within_0.1_Å": "1", "in_words": "One Ti has 2 O at 1.75 to 1.77 Å, 1 O at 1.95 Å, 1 O at 2.22 Å and 2 O at 2.40 to 2.46 Å, and lies 0.45 Å from a site of Hf, which in the perfect crystal has 7 neighbours at a mean 2.15 Å. A site of Hf, which in the perfect crystal has 7 neighbours at a mean 2.15 Å, is empty, with 2 O at 2.11 to 2.13 Å and 5 O at 2.30 to 2.49 Å from its middle.", "nearest_atoms_Å": ["Ti -1.06 0.20 -0.94", "O 0.31 -0.86 -1.13", "O -0.73 0.88 0.66", "O -0.27 1.70 -1.90", "O -0.09 -1.85 1.64", "O -2.44 -1.30 -0.05", "O 1.79 1.38 2.50", "O -3.04 1.37 -0.24", "O 2.27 1.47 -0.32", "O 2.82 -1.45 -0.19", "O -2.05 -1.23 -2.68", "O 2.36 -1.36 2.72"]}, "Bader_charges_and_volumes_in_r²SCAN": "Ti +2.28 e and 7.8 Å³; the perfect host's Hf +2.73 e and 9.8 Å³; the perfect host's O -1.36 e and 12.4 Å³", "elastic_dipole_eV": {"r²SCAN": [18.9, -0.7, 3.9, 0.5, -0.6, -2.2], "HSE06": [18.4, 0.3, 1.0, 0.7, -0.3, -2.2], "PBEsol": [19.9, -1.3, 6.8, 0.3, -1.3, -1.8]}, "relaxation_volume_Å3": {"r²SCAN": 8.2, "HSE06": 6.1, "PBEsol": 10.6}, "relaxation_volume_with_the_Fermi_level_at_the_conduction_band_Å3": {"r²SCAN": 4.7, "HSE06": 5.9, "PBEsol": 4.6}}, "saddle": {"charge": -4, "net_spin_μB": 0, "structure_in_r²SCAN": {"point_group_within_0.1_Å": "1", "in_words": "One Ti lies between the sites, with 3 O at 1.70 to 1.84 Å. A site of Hf, which in the perfect crystal has 7 neighbours at a mean 2.15 Å, is empty, with 7 O at 2.10 to 2.47 Å from its middle. A site of Hf, which in the perfect crystal has 7 neighbours at a mean 2.15 Å, is empty, with 3 O at 2.00 to 2.22 Å and 4 O at 2.39 to 2.44 Å from its middle. The host's other largest moves are O by 0.40 Å and O by 0.37 Å.", "nearest_atoms_Å": ["Ti 0.18 0.05 -0.30", "O 0.85 -0.54 1.14", "O -1.61 -0.05 -0.27", "O 1.25 0.58 -1.70", "O 1.93 -2.11 -0.81", "O 1.58 2.06 1.65", "O -0.93 2.45 -0.15", "O -0.60 -2.66 -2.68", "O -1.05 -2.73 0.12", "O -1.49 2.73 2.69", "O 0.33 0.48 3.71", "O -1.07 0.07 -2.90", "O -2.07 -0.21 2.57"]}, "Bader_charges_and_volumes_in_r²SCAN": "Ti +2.22 e and 9.0 Å³", "elastic_dipole_eV": {"r²SCAN": [24.3, 5.8, 3.7, -6.1, 1.7, 3.1], "HSE06": [25.7, 8.5, 2.4, -6.1, 1.7, 2.9], "PBEsol": [24.1, 4.1, 6.5, -5.9, 1.2, 2.8]}, "relaxation_volume_Å3": {"r²SCAN": 9.9, "HSE06": 9.4, "PBEsol": 11.8}, "relaxation_volume_with_the_Fermi_level_at_the_conduction_band_Å3": {"r²SCAN": 6.4, "HSE06": 9.2, "PBEsol": 5.8}}, "hop": {"largest_moves_between_its_ends": "Ti by (0.0, 1.8, 1.1) Å", "barrier_eV": {"r²SCAN": 2.37, "HSE06": 2.39, "PBEsol": 2.25}, "migration_dipole_eV": {"r²SCAN": [5.4, 6.7, -0.1, -6.1, 2.3, 3.1], "HSE06": [7.4, 8.3, 1.5, -6.1, 2.1, 2.9], "PBEsol": [4.3, 5.5, -0.2, -5.9, 2.4, 2.8]}, "migration_volume_Å3": {"r²SCAN": 1.7, "HSE06": 3.4, "PBEsol": 1.2}, "slopes_of_the_barrier": {"meV_per_%_of_biaxial_strain": {"(0 0 1)": {"r²SCAN": -115, "HSE06": -137, "PBEsol": -92}}, "meV_per_%_of_strain_under_uniaxial_stress": {"[1 0 0]": {"r²SCAN": -16, "HSE06": -31, "PBEsol": -10}}}, "classical_rates_with_an_assumed_prefactor_of_1e13_per_s": {"at_400_°C": {"log10_of_hops_per_s": {"r²SCAN": -4.8, "HSE06": -4.9, "PBEsol": -3.9}, "factor_at_1_GPa_of_pressure": {"r²SCAN": 0.83, "HSE06": 0.7, "PBEsol": 0.88}, "range_of_the_methods_in_decades": 1.1}, "at_1000_°C": {"log10_of_hops_per_s": {"r²SCAN": 3.6, "HSE06": 3.5, "PBEsol": 4.1}, "factor_at_1_GPa_of_pressure": {"r²SCAN": 0.91, "HSE06": 0.83, "PBEsol": 0.93}, "range_of_the_methods_in_decades": 0.6}}}, "agreement_of_the_methods": "Each of the defect's volumes and slopes has 3 methods. Of the 7 that aren't close to zero, they agree on every sign, and their range is a median 37% of the largest size.", "series_in_r²SCAN": {"hydrostatic_pressure": {"volume_change_%": [-1.5, 0.0, 1.5], "pressure_GPa": [2.81, 0.0, -3.03], "lowest_form": {"mean_distance_from_Ti_to_its_3_nearest_O_Å": [1.823, 1.822, 1.823], "mean_distance_from_an_empty_site_of_Hf_to_its_neighbours_Å": [2.299, 2.317, 2.339]}, "saddle": {"mean_distance_from_Ti_to_its_3_nearest_O_Å": [1.78, 1.779, 1.78], "mean_distance_from_an_empty_site_of_Hf_to_its_neighbours_Å": [2.272, 2.287, 2.303]}, "barrier_eV": [2.384, 2.372, 2.318]}, "biaxial_strain_on_(0 0 1)": {"strain_%": [-2.0, -1.0, 0.0, 1.0, 2.0], "stress_GPa": [-8.93, -4.41, 0.0, 4.25, 8.31], "volume_change_per_unit_strain": 1.05, "lowest_form": {"mean_distance_from_Ti_to_its_3_nearest_O_Å": [1.814, 1.818, 1.822, 1.825, 1.827], "mean_distance_from_an_empty_site_of_Hf_to_its_neighbours_Å": [2.278, 2.297, 2.317, 2.34, 2.368]}, "saddle": {"mean_distance_from_Ti_to_its_3_nearest_O_Å": [1.78, 1.779, 1.779, 1.78, 1.782], "mean_distance_from_an_empty_site_of_Hf_to_its_neighbours_Å": [2.254, 2.27, 2.287, 2.303, 2.321]}, "barrier_eV": [2.553, 2.474, 2.372, 2.246, 2.1]}, "uniaxial_stress_along_[1 0 0]": {"strain_%": [-1.0, 0.0, 1.0], "stress_GPa": [-2.36, 0.0, 2.48], "volume_change_per_unit_strain": 0.52, "lowest_form": {"mean_distance_from_Ti_to_its_3_nearest_O_Å": [1.823, 1.822, 1.822], "mean_distance_from_an_empty_site_of_Hf_to_its_neighbours_Å": [2.311, 2.317, 2.325]}, "saddle": {"mean_distance_from_Ti_to_its_3_nearest_O_Å": [1.778, 1.779, 1.781], "mean_distance_from_an_empty_site_of_Hf_to_its_neighbours_Å": [2.284, 2.287, 2.29]}, "barrier_eV": [2.381, 2.372, 2.349]}}, "run_times": ["r²SCAN relaxation and search for lower states of the perfect supercell, in the DFT code (144 atoms): 178 s on 16 vCPUs (AMD EPYC).", "r²SCAN relaxation and search for lower states, in the DFT code (143 atoms): 137 s on 16 vCPUs (AMD EPYC).", "r²SCAN relaxations and searches for lower states under strain of the perfect supercell, in the DFT code, 3 runs (144 atoms): 237 to 475 s each on 16 vCPUs (AMD EPYC).", "r²SCAN relaxations and searches for lower states under strain, in the DFT code (143 atoms): 1,059 s on 16 vCPUs (AMD EPYC).", "r²SCAN saddle search and search for lower states, in the DFT code (143 atoms): 485 s on 16 vCPUs (AMD EPYC).", "r²SCAN saddle searches and searches for lower states under strain, in the DFT code (143 atoms): 1,278 s on 16 vCPUs (AMD EPYC).", "HSE06 relaxation and search for lower states of the perfect supercell, in the DFT code (144 atoms): 42 s on one H200.", "HSE06 relaxation and search for lower states, in the DFT code (143 atoms): 41 s on one H100.", "HSE06 saddle search and search for lower states, in the DFT code (143 atoms): 45 s on one H200.", "PBEsol relaxation and search for lower states of the perfect supercell, in the DFT code (144 atoms): 105 s on 8 vCPUs (AMD EPYC).", "PBEsol relaxation and search for lower states, in the DFT code (143 atoms): 124 s on 8 vCPUs (AMD EPYC).", "PBEsol saddle search and search for lower states, in the DFT code (143 atoms): 174 s on 8 vCPUs (AMD EPYC)."]}